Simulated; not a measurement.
{"formula": "Rb3CoO2", "space_group": "Pnma", "property": "lattice thermal conductivity", "of": {"temperature_K": 300}, "method": {"name": "the phonons' Boltzmann equation with three-phonon, four-phonon and isotope scattering but none by spins, and wave-like tunnelling between branches, on forces from r²SCAN", "program": "The DFT code, phono3py 4.13 and FourPhonon 1.3, with our own scripts for the force constants", "known_error": "In our tests near 300 K, some in PBEsol, crystals that were too anharmonic for this method or had imaginary modes came out at 0.3 to 4 times the measured value."}, "notes": ["The forces are those of the antiferromagnetic state that was calculated, at 0 K. Heat that the spins carry is left out, and so is their scattering of phonons. That scattering would lower the lattice's part, above all where the spins are disordered. In our test at 300 K, MnF₂, MnO and MnTe, and NiO and Fe₂O₃ with a U, came out at 0.7 to 1.4 times their measured conductivities, but Cr₂O₃ at 3.4 times.", "An element's sites are numbered in the order in which the structure lists them.", "Wavevectors q are in the reciprocal axes of the conventional cell.", "The remaining notes are on the crystal's structure and ground state.", "r²SCAN can choose the wrong magnetic order, or give one to a crystal that really has none."], "caution": "Some of these results are doubtful; see the notes after them.", "structure": {"cell": {"a": 12.318, "b": 7.671, "c": 6.193}, "sites": [["Rb", "4c", 0.1022, 0.25, 0.2227], ["Rb", "8d", 0.1367, 0.0007, 0.6848], ["Co", "4c", 0.3808, 0.25, 0.6952], ["O", "4c", 0.2851, 0.25, 0.4862], ["O", "4c", 0.4703, 0.25, 0.9139]], "relaxed_in": "r²SCAN", "starting_structure": "a measured one from the Crystallography Open Database"}, "values": {"conductivity_W_per_m_K": null}, "ground_state": {"method": "r²SCAN", "program": "dft", "energy_above_hull_meV_per_atom": 0, "magnetic_order": "antiferromagnetic"}, "notes_on_the_results": {"notes": ["Those differ slightly, which adds to the error of any difference between the runs, and can by itself fail a check.", "The conductivity isn't settled, since at 300 K the calculated widths of its phonons are on average 10.2% of their frequencies, and we trust this perturbation theory only up to 8%. The fitted force constants give no imaginary phonon.", "The solution itself came to 0.66 W/(m K), as a mean over directions. That and the figures below may be far off, and count as no values. In our tests, crystals that were too anharmonic mostly came out at 0.4 to 0.9 times their measured conductivities, but CuI at 4 times. The force constants were fitted to the forces in 58 randomly displaced supercells, with Born charges found by perturbation theory with PBEsol+U, on the crystal as relaxed in that, with a U of 3.32 eV on Co.", "By direction, the solution came to 0.70 W/(m K) along a, 0.65 along b and 0.62 along c.", "The heat capacity is 1.55 MJ/(m³ K). In displacements as large as classical thermal motion's, the cubic forces are 27% of the harmonic ones. The strongest bonds set that figure, which says little of a loosely held atom. Over all the modes, most of which carry little heat, the phonons' widths are on average 10.2% of their frequencies. Four-phonon collisions make 17% of the scattering of those that carry the heat.", "Half of the heat is carried by phonons below 24 cm⁻¹, and nine tenths below 89, in a spectrum that reaches 749 and whose widest gap runs from 253 to 625. Half is carried by free paths of over 8.7 nm, in modes that hold 0.82% of the heat capacity. Half is carried by phonons that are faster than 1.3 km/s, and half by those that live longer than 5.3 ps. These medians follow whichever modes still carry the heat, so more scattering can raise them.", "By frequency, in steps of 20 cm⁻¹ from zero, the shares of the heat are 39, 32, 11, 5, 4, 2 and 1%, with 5% above 140. By branch, counted from the lowest at each wavevector, the first 6 carry 24, 17, 17, 3, 6 and 5%, and the other 66 together 28%.", "These are the 8 modes with the largest shares of the heat on this mesh of 315 wavevectors, each with its number of equivalent wavevectors, its frequency, speed and lifetime, and their joint share: branch 3 at q = (0, 0, 1/9), ×2, 18 cm⁻¹, 2.9 km/s, 23 ps, 4.1%; branch 3 at q = (1/5, 0, 0), ×2, 17 cm⁻¹, 2.9 km/s, 22 ps, 3.4%; branch 3 at q = (0, 1/7, 0), ×2, 18 cm⁻¹, 2.8 km/s, 15 ps, 2.6%; branch 3 at q = (1/5, 0, 1/9), ×4, 23 cm⁻¹, 2.6 km/s, 11 ps, 2.5%; branch 1 at q = (0, 1/7, 1/9), ×4, 12 cm⁻¹, 1.3 km/s, 39 ps, 2.5%; branch 1 at q = (1/5, 1/7, 1/9), ×8, 14 cm⁻¹, 1.4 km/s, 22 ps, 2.4%; branch 1 at q = (1/5, 1/7, 0), ×4, 12 cm⁻¹, 1.3 km/s, 38 ps, 2.4%; branch 1 at q = (1/5, 0, 1/9), ×4, 12 cm⁻¹, 1.4 km/s, 34 ps, 2.4%. The modes nearest Γ also stand for the longer waves that the mesh misses, so their shares, and those of the lowest frequencies, depend on the mesh. The four-phonon rates are sampled at random, so the lifetime and share of a mode that is scattered mostly that way can be far off.", "It would be 17% higher without four-phonon scattering, the same with one isotope of each element, and the same by relaxation times, which treat every collision as resisting the flow. Tunnelling between modes gives 38% of it, or 0.25 W/(m K), which is left out of the shares of the heat above. Our own correction for the longest sound waves, which phono3py's mesh samples poorly, gives 9% of the conductivity. In grains of 100 nm, whose walls scatter every phonon, it is 0.59 W/(m K), or 89% as much. That includes 0.25 W/(m K) of tunnelling, which was calculated again with the walls' scattering added to the modes' widths. Of the heat in those grains, tunnelling aside, half is carried below 27 cm⁻¹ and nine tenths below 97, and the lowest three branches carry 52%. With tunnelling, the conductivity within such a grain is 0.63 W/(m K) along a, 0.59 along b and 0.55 along c. Tunnelling isn't calculated again for the mean values without four-phonon scattering and with one isotope of each element, but is held at 0.25 W/(m K).", "By the fitted force constants, the lowest optical mode at Γ is 29 cm⁻¹, with 97% of its kinetic energy on Rb (75% on Rb1 and 23% on Rb2); and the lowest mode of the waves that double the cell, at q = (0, 0, 1/2), is 15 cm⁻¹, with 94% of its kinetic energy on Rb (61% on Rb1 and 33% on Rb2). Under 40 cm⁻¹ the fit can be off by tens of cm⁻¹, and can hide a weak instability. A mode can be low because its atoms are heavy, so these shares needn't show which atom is held most loosely.", "At 300 K its phonons are strongly damped. Heat then also shifts their frequencies, which is left out, and can change the value by a third or more.", "A separate calculation of its harmonic spectrum, by frozen waves, found no imaginary mode at its own wavevectors.", "The remaining notes are on the crystal's structure and ground state.", "Without a U, the gap in r²SCAN of a compound with moments on an open d shell can be several times too narrow."]}, "run_times": {"this_property": ["Drawing of randomly displaced supercells: 2 s on 4 vCPUs (AMD EPYC).", "r²SCAN single point, 61 runs (spin-polarised): from 2.4 min (72 atoms, 2×2×2 k-mesh) to 16 min (120 atoms, 4 k-points) on 16 vCPUs (AMD EPYC), summing to 7.3 h.", "r²SCAN single point (72 atoms, 6 k-points, spin-polarised): 1.7 h on 16 vCPUs (AMD EPYC).", "PBEsol+U single point, 4 runs (24 atoms, spin-polarised): from 20 s (12 k-points, light settings) to 36 s (18 k-points) on 4 vCPUs (AMD EPYC), summing to 1.9 min.", "PBEsol+U single point (24 atoms, 90 k-points, spin-polarised): 36 s on 16 vCPUs (AMD EPYC).", "PBEsol+U search for the lowest filling of the orbitals, 2 runs (24 atoms, 4 k-points, spin-polarised, light settings): 20 to 50 s each on 4 vCPUs (AMD EPYC).", "PBEsol+U relaxation (24 atoms, 18 k-points, spin-polarised, 5 steps): 18 s on 16 vCPUs (AMD EPYC).", "PBEsol+U single point with band energies, 3 runs (24 atoms, 90 k-points, spin-polarised): from 43 s (bands at 13 k-points) to 58 s (bands at 60 k-points) on 16 vCPUs (AMD EPYC), summing to 2.6 min.", "PBEsol+U DFPT permittivity and Born charges with their ground state (24 atoms, 36 k-points, 144-point k-mesh for the field's response in a reduced basis, spin-polarised): 6.8 min on 16 vCPUs (AMD EPYC).", "phono3py and FourPhonon, phonon Boltzmann transport with three-phonon scattering and randomly sampled four-phonon processes, after a fit of force constants to given forces (24 atoms, 315 three-phonon q-points): 4.5 min on 16 vCPUs (Intel Xeon).", "Together these used 149 vCPU-hours."]}}